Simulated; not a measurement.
{"formula": "Mg4PdAg3", "space_group": "P4/mmm", "property": "plasma frequency and Fermi velocity", "method": {"name": "r²SCAN", "program": "The DFT code and BoltzTraP2 26.3.1", "known_error": "In our tests on 28 metals, its plasma frequencies missed the measured ones by 13% in the median and were mostly too high, most of all in the magnets Fe and FeSn, at 1.7 and 2.6 times the measured."}, "notes": ["BoltzTraP2 interpolated the bands from 2400 irreducible k-points. The sums over the Fermi surface are at 300 K, without spin–orbit coupling. The plasma frequency is Drude's, unscreened. All electrons are taken to have one mean free path λ, which isn't calculated. Correlations that make electrons heavier are left out."], "structure": {"cell": {"a": 3.255, "c": 13.183}, "sites": [["Mg", "2g", 0, 0, 0.114], ["Mg", "2g", 0, 0, 0.3713], ["Pd", "1c", 0.5, 0.5, 0], ["Ag", "1d", 0.5, 0.5, 0.5], ["Ag", "2h", 0.5, 0.5, 0.2424]], "relaxed_in": "r²SCAN", "starting_structure": "a calculated one from the Alexandria database"}, "values": {"plasma_frequency_eV": 7.59, "rms_fermi_velocity_1e5_m_per_s": 11.4, "resistivity_times_mean_free_path_1e-16_ohm_m2": 10.1, "lowest_plasma_frequency_eV": 6.86, "highest_plasma_frequency_eV": 7.93, "resistivity_times_mean_free_path_along_best_axis_1e-16_ohm_m2": 9.24, "resistivity_times_mean_free_path_along_worst_axis_1e-16_ohm_m2": 12.3}, "ground_state": {"method": "r²SCAN", "program": "dft", "energy_above_hull_meV_per_atom": 1, "magnetic_order": "none"}, "notes_on_the_results": {"notes": ["The plasma frequency is 7.93 eV in the ab plane and 6.86 along c, with a root mean square of 7.59. On their own k-mesh, these sums have 0.30 states per eV and atom at the Fermi level.", "The resistivity times λ is 9.24 × 10⁻¹⁶ Ω m² in the ab plane and 12.3 along c, with a harmonic mean of 10.1."]}, "run_times": {"this_property": ["r²SCAN single point with band energies, 2 runs (8 atoms, 288 k-points): 13 s (bands at 70 k-points) and 23 s (bands at 156 k-points) on 4 vCPUs (AMD EPYC).", "r²SCAN single point with band energies, 8 runs (8 atoms, 288 k-points): from 12 s (bands at 320 k-points) to 18 s (bands at 1,200 k-points) on 16 vCPUs (AMD EPYC), summing to 1.9 min.", "BoltzTraP2, band interpolation and Boltzmann transport, 5 runs (8 atoms): from 10 s (6 bands, 156 irreducible k-points) to 67 s (8 bands, 2,400 irreducible k-points) on 4 vCPUs (AMD EPYC), summing to 2.1 min.", "Together these used 41 vCPU-minutes."]}}